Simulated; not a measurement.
{"formula": "Sr2RuNbO6", "space_group": "P4/mmm", "property": "magnetic ground state among collinear orders", "method": {"name": "r²SCAN", "program": "dft", "known_error": "On oxides and halides that come out as metals without a U in our tests, it told rightly whether a magnet has a net moment or is an antiferromagnet in 25 of 44, and gave moments to 32 of 38 that have no magnetic order. Its competing phases and elements may have used any of our builds. Put on one zero, their energies agreed within 0.13 meV per atom in nine of ten, but about one magnetic run in fifty ended in another state."}, "notes": ["The moments are spins alone, and a site's is that within a sphere whose radius is about 0.4 of its atom's shortest bond. That holds only a third to three quarters of a 4d or 5d ion's spin.", "A label such as O2 counts that element's sites, in the structure's order.", "Without a U, r²SCAN can turn an insulating oxide or halide with moments into a metal.", "r²SCAN can give a metal moments that are too large, or that the real one lacks, and can choose the wrong order."], "caution": "Some of these results are doubtful; see the notes after them.", "values": {"magnetic_order": "ferromagnetic", "kind_of_order_is_decided_in_this_method": false, "net_moment_μB_per_formula_unit": 1.16, "magnetisation_T": 0.11, "site_moments_μB": {"Ru": 0.7, "O2": 0.13}, "spin_polarisation_at_fermi_level_percent": -81, "list_of_orders": [{"order": "spins opposed in none of the Ru–Ru pairs at 4.00 Å and all at 7.93 Å", "energy_meV_per_magnetic_atom": -0.4}, {"order": "parallel spins", "energy_meV_per_magnetic_atom": 0}, {"order": "spins opposed in 1/4 of the Ru–Ru pairs at 4.00 Å and none at 7.93 Å", "energy_meV_per_magnetic_atom": 43}, {"order": "spins opposed in half of the Ru–Ru pairs at 4.00 Å and all at 7.93 Å (0.5 μB on Ru)", "energy_meV_per_magnetic_atom": 60}]}, "structure": {"cell": {"a": 4.001, "c": 7.935}, "sites": [["Sr", "2g", 0, 0, 0.227], ["Ru", "1c", 0.5, 0.5, 0], ["Nb", "1d", 0.5, 0.5, 0.5], ["O", "2e", 0, 0.5, 0.5], ["O", "2f", 0, 0.5, 0], ["O", "2h", 0.5, 0.5, 0.2549]], "relaxed_in": "r²SCAN", "starting_structure": "a calculated one from the Alexandria database"}, "ground_state": {"method": "r²SCAN", "program": "dft", "energy_above_hull_meV_per_atom": 44}, "notes_on_the_results": {"notes": ["By their coarse meshes of k-points, the list's energies can be several meV off.", "The polarisation is averaged over about 0.1 eV, and is negative since it favours the minority spin.", "The magnetic order is undecided, since the lowest states are too close to rank with confidence. One of them has opposed spins and no net moment, and the values are for another. The pairs that O bridges at over 140° are Ru–O–Ru at 4.00 Å (180°).", "No state is clearly lower than this one, of those found from 11 collinear starts. The list's distances and energies, per Ru, are from rougher runs with fewer k-points, on the structure relaxed from parallel spins. With the full k-points, and relaxed only where that promised a gain, the best other state lies 0.3 meV per Ru lower. That is so slight that parallel spins are shown by convention. The list leaves out further states, from +61 up.", "The ground state leaves out spin–orbit coupling, which is strong on Ru, and can change or remove the moments, and with them the order and any gap."]}}